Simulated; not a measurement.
{"formula": "AgNiAuF6", "space_group": "P-31c", "property": "Mössbauer parameters", "of": {"nucleus": "197Au"}, "method": {"name": "r²SCAN", "program": "dft", "known_error": "Those of linear gold(I) were 11 to 38% too small, and those of square-planar gold(III) up to 1.9 mm/s off, most of all where the measured one is near zero. These runs use the DFT code's usual PAW data, as the ground state did."}, "notes": ["The hyperfine field rests on the calculated magnetic order, leaves out its orbital and dipolar parts, which can be as large, and isn't given as a value. It has hardly been tested at this nucleus, and may be several times off.", "Spin–orbit coupling is left out, which can move the gradients at and beside Au. In our tests it moved some heavy elements' by next to nothing, and Bi's in Bi₂Se₃ by over half.", "The gradients are those of the magnetic state, whose order, uneven filling of the orbitals or slight distortion can give a site a gradient or an asymmetry that the structure's symmetry forbids.", "The line was fitted to shifts from −1.47 to +2.45 mm/s, so one outside that range may be further off.", "The remaining notes are on the crystal's structure and ground state.", "r²SCAN+U can choose the wrong magnetic order, or give one to a crystal that really has none."], "caution": "The crystal's structure or ground state is in some doubt; see the notes after the results.", "structure": {"cell": {"a": 5.483, "c": 9.838}, "sites": [["Ag", "2b", 0, 0, 0], ["Ni", "2c", "1/3", "2/3", 0.25], ["Au", "2d", "2/3", "1/3", 0.25], ["F", "12i", 0.0188, 0.3633, 0.1394]], "relaxed_in": "r²SCAN+U (U = 2.4 eV on Ni)", "starting_structure": "a calculated one from the Alexandria database"}, "values": {"sites": {"Au": {"isomer_shift_mm_per_s": null, "quadrupole_splitting_mm_per_s": 0.18, "Vzz_1e21_V_per_m2": 1.7, "asymmetry": 0, "Vzz_axis": "along c", "contact_hyperfine_field_T": null}}}, "ground_state": {"method": "r²SCAN+U", "program": "dft", "energy_above_hull_meV_per_atom": 162, "magnetic_order": "antiferromagnetic"}, "notes_on_the_results": {"notes": ["The parameters are for atoms at rest. Velocities are for the γ ray of 77.3 keV. They are calculated without the U, on the structure and in the magnetic order that r²SCAN+U gave. The splitting has the sign of eQVzz, for the ground level's tabulated quadrupole moment Q of +547 mb (Stone, IAEA, INDC(NDS)-0833, 2021).", "At Au the isomer shift comes out as −4.85 mm/s.", "At Au the calculation gives a contact hyperfine field of size 170.0 T.", "By Löwdin's projections in the DFT code, Au's d orbitals hold 8.95 electrons, and dxy + dx²−y² − (dxz + dyz)/2 − dz² is −0.10, with z along the axis of Vzz. These counts move charge from anions to cations, so they compare only between sites with like neighbours, and to about 0.03 electron. A positive imbalance makes Vzz more positive, but uneven p orbitals, which aren't counted, often outweigh it.", "The isomer shift is against a source in Pt, from the density at the nucleus by a straight line that is fitted to the measured shifts of 12 sites. It misses those by nearly a fifth of their range, so the shift isn't given as a value.", "The remaining notes are on the crystal's structure and ground state.", "The crystal has moments on Au, which has no U, and in our tests on such compounds the gap in r²SCAN+U was typically a third of HSE06's."]}, "run_times": {"this_property": ["r²SCAN single point with electric field gradients (18 atoms, 196 k-points, spin-polarised): 1.7 min on 4 vCPUs (Intel Xeon).", "r²SCAN single point (18 atoms, 48 k-points, spin-polarised): 24 s on 4 vCPUs (AMD EPYC).", "r²SCAN single point (18 atoms, 196 k-points, spin-polarised): 19 s on 16 vCPUs (AMD EPYC).", "r²SCAN single point (18 atoms, 196 k-points, spin-polarised): 36 s on 16 vCPUs (AMD EPYC).", "Together these used 23 vCPU-minutes."]}}